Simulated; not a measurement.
{"film": "amorphous Y₂Si₂O₇", "guest": "Au", "method": "Plane-wave PAW DFT in our DFT code, at Γ, in fixed periodic cells with one added atom of the guest. Many starts were proposed by a learned potential, and r²SCAN found every structure here, with a cutoff of 330 eV, coarse grids and a held total spin. Energies are single points at those structures, with a free spin and the program's search for lower electronic states, in r²SCAN, r²SCAN+rVV10 and PBEsol at 570 eV, and in HSE06 and DD-PBE0 at 510 eV. (The cutoffs are smooth, and the program's warnings quote their upper ends, 10% higher.) Another method may prefer another site, spin or path than r²SCAN's. DD-PBE0 is PBE0 with 1/ε∞ of exact exchange, here 0.32. A full shell with a wide gap was tested for a magnetic state only in r²SCAN. There is no spin–orbit coupling, and no thermal or zero-point term. A cell's highest filled and lowest empty Kohn–Sham levels are given where they lie at the guest, shifted for its images, which can put them outside the gap.", "cells": "The film is modelled by 5 periodic cells, with no surface, which were chosen from 8 for a low energy and a wide gap. They were quenched from the melt, with springs to keep hot anions from pairing: 5 by the learned potential NEP89, under 1 GPa, at a median of about 9 K/ps. The learned potential PET-MAD-S 1.6 then annealed each briefly and kept whichever of 210 or more local disturbances lowered it, and r²SCAN+rVV10 relaxed it to zero stress. This record uses 2 of them.", "check_against_measurements": "We found no measured energy of solution or charge level to check these against. Ten ions' bonds in silica, two silicate glasses and As₂Se₃ were a mean of 3.7% from those in X-ray absorption, and mostly too long, which missed our mark of 3%. The measured ions have compensating charges nearby, which these lack, and six are in a glass of another composition.", "known_errors": "Cells scatter by a median 0.14 eV, and in 10 trials another seed's first search moved the stablest energy by a mean of 0.15 eV (each about 6% of a typical one), and at worst by 0.65 eV. In cells four times as large, 9 energies at charge +1 moved by a mean of 0.02 eV (about 1%), 16 at +2 by 0.10 eV (2%), and 10 at higher charges by 0.25 eV (5%), and at worst by 0.53 eV. About a tenth of charged sites have a potential that is centred away from the guest, and can be further off. VASP's r²SCAN, at the same structures, differed from 21 energies of solution by a mean of 0.04 eV (1.5%). A search twice as hard found a site over 0.1 eV lower for 16 of 81 charges, and ended that much higher for 3. Real films have rarer and deeper sites, and other defects, than a few small cells do, and their density may differ.", "film_alone": {"atoms_in_a_cell": {"O": 70, "Si": 20, "Y": 20}, "density_g_per_cm3": 4.04, "r²SCAN_permittivity_at_Γ_as_a_median_of_three_cells": {"static": 10.99, "optical": 3.09}, "gap_at_Γ_eV": {"r²SCAN": 4.9, "r²SCAN+rVV10": 4.79, "PBEsol": 4.26, "HSE06": 6.02, "DD-PBE0": 7.46}}, "definitions": "An energy of solution is that of moving one atom from its own crystal (fcc Au, relaxed in each semilocal method on a dense mesh), or from the vacuum, to the lowest site found in a cell. Any electrons go to or from the middle of that method's gap. A real contact sets another Fermi level, and each eV higher adds the charge × 1 eV, so a negative energy needn't mean that the metal dissolves. A charge is the whole cell's, and needn't be the guest's oxidation state. Its images are corrected by Kumagai and Oba's scheme. Charges from −1 to +3 were tried. A learned potential relaxed over 100 starts in a cell, in its voids and its bonds, and at each charge r²SCAN relaxed the lowest few and some others. In cell 1 r²SCAN also started from low sites found there for Ag, Mo and Ir. In cell 2 r²SCAN also started from low sites found there for Rh, Co and Al. The guest replaces no atom, so a slow reaction with the film could end lower. A charge has values only if r²SCAN leaves no loose electron, hole or spin in the film in at least half of the cells, though the film's own bonds may take up or give a pair of electrons. A level under 0 or over the gap lies in a band. Two of the film's atoms count as bonded up to 0.33 Å over their covalent radii's sum, unless both are Si, Ge, B or P and they share two or more N, O or C neighbours. A bond is listed as broken or made only if their distance also changes by over 0.5 Å, and a metal's contacts with metals, Si or Ge aren't listed.", "stablest_charge_at_mid-gap": {"r²SCAN": "+1", "r²SCAN+rVV10": "+1", "PBEsol": "+1", "HSE06": "+1", "DD-PBE0": "+1"}, "its_mean_energy_of_solution_eV": {"from_its_crystal": {"r²SCAN": 1.56, "r²SCAN+rVV10": 1.42, "PBEsol": 1.54}, "from_the_free_atom": {"r²SCAN": -1.87, "r²SCAN+rVV10": -2.4, "PBEsol": -2.19, "HSE06": -1.46, "DD-PBE0": -1.63}}, "references'_moments_μB": {"the_free_atom": 1.0}, "mean_charge_levels_over_the_valence_edge_eV": {"r²SCAN": {"+3/+2": 1.04, "+2/+1": 1.1, "+1/−1": 2.88}, "r²SCAN+rVV10": {"+3/+2": 1.04, "+2/+1": 1.11, "+1/−1": 2.86}, "PBEsol": {"+3/+1": 0.86, "+1/−1": 2.62}, "HSE06": {"+3/+1": 1.82, "+1/−1": 3.83}, "DD-PBE0": {"+3/+1": 2.59, "+1/−1": 4.74}}, "methods_agree_on": {"the_stablest_charge": true, "the_sign_from_its_crystal": true, "the_sign_from_the_free_atom": true}, "by_charge": {"−1": {"mean_from_its_crystal_eV": {"r²SCAN": 2.42, "r²SCAN+rVV10": 2.35, "PBEsol": 2.52}, "mean_from_the_free_atom_eV": {"r²SCAN+rVV10": -1.47, "PBEsol": -1.21, "HSE06": 0.19, "DD-PBE0": 0.39}, "r²SCAN_lowest_sites": {"cell 1": {"charge_correction_in_that_eV": 0.18, "film's_bonds_changed": {"broken": {"Si–O": 1}, "made": {"Y–O": 2}}, "neighbours_Å": "Si 2.27, O 2.30", "guest's_Bader_charge_e": -0.68, "cell's_moment_μB": 0, "highest_filled_level": {"over_the_film's_valence_edge_eV": 1.52, "share_on_the_guest": 0.38}, "atoms_within_3.6_Å_of_the_guest_xyz": "Si -0.18 -0.72 2.14; O 1.05 -0.27 -2.03; O 0.70 -2.10 1.90; O -1.90 2.29 0.41; O 0.45 2.41 -1.76; Y 1.72 -2.20 -1.15; O -1.95 0.76 -2.29; Y 2.56 1.16 -1.35; O -1.73 -1.12 2.50; O 2.41 1.95 1.11; O 0.42 0.24 3.34; O -1.73 -1.72 -2.41; Si -2.79 -0.54 -1.93; O 3.39 -0.52 -0.21; O -3.35 -0.77 -0.44"}, "cell 2": {"from_its_crystal_eV": 2.16, "charge_correction_in_that_eV": 0.2, "film's_bonds_changed": {"broken": {"Y–O": 1}, "made": {"Y–O": 1}}, "neighbours_Å": "Y 2.87, Y 2.87, Si 3.06, Y 3.07, Y 3.18", "guest's_Bader_charge_e": -0.69, "cell's_moment_μB": 0, "highest_filled_level": {"over_the_film's_valence_edge_eV": 1.28, "share_on_the_guest": 0.47}, "atoms_within_3.6_Å_of_the_guest_xyz": "O 1.08 1.74 1.69; Y -0.92 2.47 1.14; Y -1.85 -1.22 -1.83; O 0.85 -2.41 -1.46; O -0.08 -0.40 -2.99; Si 1.26 -1.18 -2.53; O 1.83 -2.06 1.34; Y 0.72 -0.60 2.93; O 2.37 -0.16 -1.98; O -0.85 -2.19 2.08; Y 3.05 -0.89 -0.06; O -2.85 0.80 -1.35; O -2.87 -1.49 0.49; Si 2.62 1.79 1.33; O -2.80 1.30 1.59"}}}, "0": {"mean_from_its_crystal_eV": {"r²SCAN": 2.73, "r²SCAN+rVV10": 2.62, "PBEsol": 2.91}, "mean_from_the_free_atom_eV": {"r²SCAN": -0.7, "r²SCAN+rVV10": -1.2, "PBEsol": -0.82, "HSE06": 0.08, "DD-PBE0": 0.09}, "r²SCAN_lowest_sites": {"cell 1": {"from_its_crystal_eV": 2.58, "film's_bonds_changed": "none", "neighbours_Å": "O 2.38, Si 3.06", "guest's_Bader_charge_e": -0.11, "cell's_moment_μB": 1.0, "guest's_Hirshfeld_moment_μB": 0.49, "highest_filled_level": {"over_the_film's_valence_edge_eV": 2.3, "share_on_the_guest": 0.49}, "lowest_empty_level": {"over_the_film's_valence_edge_eV": 3.25, "share_on_the_guest": 0.48}, "atoms_within_3.6_Å_of_the_guest_xyz": "O 1.25 -0.33 -2.00; O -1.66 2.20 0.46; O 0.94 -2.11 1.74; O -1.78 0.73 -2.36; O 0.67 2.38 -1.78; Si 0.14 -1.16 2.83; Y 1.91 -2.23 -1.12; O -1.46 -1.14 2.55; Y 2.73 1.14 -1.30; O -3.12 -0.80 -0.45; Si -2.59 -0.57 -1.95; O 0.76 0.26 3.32; O 2.61 1.94 1.10; O -1.58 -1.77 -2.50"}, "cell 2": {"from_its_crystal_eV": 2.88, "film's_bonds_changed": "none", "neighbours_Å": "O 2.39, Y 2.86", "guest's_Bader_charge_e": -0.06, "cell's_moment_μB": 1.0, "guest's_Hirshfeld_moment_μB": 0.5, "highest_filled_level": {"over_the_film's_valence_edge_eV": 1.51, "share_on_the_guest": 0.51}, "lowest_empty_level": {"over_the_film's_valence_edge_eV": 2.4, "share_on_the_guest": 0.51}, "atoms_within_3.6_Å_of_the_guest_xyz": "O -0.11 -1.82 -1.55; O 0.45 2.34 -1.23; O 2.27 -1.62 -0.37; Y -0.87 1.03 2.52; O -2.88 -0.69 0.05; O 0.99 -0.25 2.79; Si 1.19 -2.64 -1.00; O 1.57 0.43 -2.67; O -0.34 2.91 1.29; O -2.57 1.69 1.15; Y -1.88 -2.73 -0.37; Si 0.64 3.31 0.10; Si 0.76 1.89 -2.76; Si -3.38 0.85 0.09"}}}, "+1": {"mean_from_its_crystal_eV": {"r²SCAN": 1.56, "r²SCAN+rVV10": 1.42, "PBEsol": 1.54}, "mean_from_the_free_atom_eV": {"r²SCAN": -1.87, "r²SCAN+rVV10": -2.4, "PBEsol": -2.19, "HSE06": -1.46, "DD-PBE0": -1.63}, "r²SCAN_lowest_sites": {"cell 1": {"from_its_crystal_eV": 1.27, "charge_correction_in_that_eV": 0.02, "film's_bonds_changed": {"broken": {"Y–O": 8, "Si–O": 1}, "made": {"Y–O": 8, "Si–O": 1}}, "neighbours_Å": "O 2.00, O 2.00", "guest's_Bader_charge_e": 0.32, "cell's_moment_μB": 0, "highest_filled_level": {"over_the_film's_valence_edge_eV": 0.23, "share_on_the_guest": 0.37}, "atoms_within_3.6_Å_of_the_guest_xyz": "O -1.09 -0.75 1.49; O 1.52 0.68 -1.10; O 2.33 0.56 1.65; Y 0.54 0.11 2.97; Y 2.93 -0.78 -0.14; O -0.53 0.89 -2.90; O -0.30 3.10 -0.37; Y -1.78 -2.59 0.30; O 1.84 -2.06 -1.72; Y -2.81 0.78 1.70; O -1.04 1.67 2.75; O -2.87 2.08 -0.06; Y 1.79 2.85 -1.20; O -0.91 -3.02 -1.70"}, "cell 2": {"from_its_crystal_eV": 1.85, "charge_correction_in_that_eV": 0.11, "film's_bonds_changed": {"broken": {"Y–O": 21, "Si–O": 2}, "made": {"Y–O": 24, "Si–O": 3}}, "neighbours_Å": "O 1.99, O 2.01", "guest's_Bader_charge_e": 0.43, "cell's_moment_μB": 0, "highest_filled_level": {"over_the_film's_valence_edge_eV": -0.05, "share_on_the_guest": 0.57}, "atoms_within_3.6_Å_of_the_guest_xyz": "O 1.20 0.23 -1.57; O -1.06 -0.55 1.62; Si 1.19 -1.19 -2.38; Y 1.06 -1.05 2.53; O 1.15 -2.74 0.39; O -0.30 -1.84 -2.40; Si -2.68 -0.37 1.43; O 0.90 3.02 0.66; O -3.14 0.66 0.26; O -1.55 0.56 -2.78; O -1.53 2.26 1.75; O 0.71 1.23 2.95; O 2.83 0.59 1.79; Si -1.71 -1.05 -2.77"}}}, "+2": {"mean_from_its_crystal_eV": {"r²SCAN": 2.9, "r²SCAN+rVV10": 2.7, "PBEsol": 2.96}, "mean_from_the_free_atom_eV": {"r²SCAN": -0.52, "r²SCAN+rVV10": -1.12, "PBEsol": -0.78, "HSE06": -0.25, "DD-PBE0": -0.46}, "r²SCAN_lowest_sites": {"cell 1": {"from_its_crystal_eV": 2.93, "charge_correction_in_that_eV": 0.4, "film's_bonds_changed": {"broken": {"Y–O": 8, "Si–O": 1}, "made": {"Y–O": 5, "Si–O": 1}}, "neighbours_Å": "O 2.05, O 2.10, O 2.16", "guest's_Bader_charge_e": 0.75, "cell's_moment_μB": 1.0, "guest's_Hirshfeld_moment_μB": 0.44, "highest_filled_level": {"over_the_film's_valence_edge_eV": 0.08, "share_on_the_guest": 0.41}, "lowest_empty_level": {"over_the_film's_valence_edge_eV": 1.36, "share_on_the_guest": 0.44}, "atoms_within_3.6_Å_of_the_guest_xyz": "O -0.23 -0.83 1.86; O 0.02 0.69 -1.98; O 2.10 0.47 -0.26; O 1.80 -2.08 -0.58; O 0.31 2.82 0.35; O -2.30 1.82 0.62; Si -1.27 2.94 0.06; Y -1.13 -2.86 1.00; Y -2.17 0.55 2.40; Si -0.76 1.96 -2.67; Y 2.53 -0.48 -2.29; Si 0.96 -2.99 -1.60; O -2.93 -1.36 1.41"}, "cell 2": {"from_its_crystal_eV": 2.87, "charge_correction_in_that_eV": 0.14, "film's_bonds_changed": {"broken": {"Y–O": 27, "Si–O": 1}, "made": {"Y–O": 22, "Si–O": 2}}, "neighbours_Å": "O 2.08, O 2.12, O 2.22, O 2.46, O 2.57", "guest's_Bader_charge_e": 0.95, "cell's_moment_μB": 1.0, "guest's_Hirshfeld_moment_μB": 0.54, "highest_filled_level": {"over_the_film's_valence_edge_eV": 0.64, "share_on_the_guest": 0.44}, "lowest_empty_level": {"over_the_film's_valence_edge_eV": 1.77, "share_on_the_guest": 0.52}, "atoms_within_3.6_Å_of_the_guest_xyz": "O 1.68 -0.45 -1.14; O -1.65 0.27 1.30; O -0.13 2.19 -0.36; O -1.17 -1.86 -1.11; O 0.89 -1.55 1.86; O 0.34 1.57 2.32; Si 0.37 2.70 1.09; O -1.99 1.08 -2.07; Si -1.21 0.73 2.84; Si 3.14 0.03 -0.52; O 3.07 0.11 1.08; Y -3.24 0.69 -0.28; Y -1.17 -0.84 -3.04"}}}, "+3": {"mean_from_its_crystal_eV": {"r²SCAN": 4.31, "r²SCAN+rVV10": 4.05, "PBEsol": 4.08}, "mean_from_the_free_atom_eV": {"r²SCAN": 0.89, "r²SCAN+rVV10": 0.23, "PBEsol": 0.35, "HSE06": 0.92, "DD-PBE0": 0.65}, "r²SCAN_lowest_sites": {"cell 1": {"from_its_crystal_eV": 4.49, "charge_correction_in_that_eV": 1.18, "film's_bonds_changed": {"broken": {"Y–O": 5}, "made": {"Y–O": 3}}, "neighbours_Å": "O 1.97, O 1.98, O 2.03, O 2.09", "guest's_Bader_charge_e": 1.14, "cell's_moment_μB": 0, "lowest_empty_level": {"over_the_film's_valence_edge_eV": 1.91, "share_on_the_guest": 0.41}, "atoms_within_3.6_Å_of_the_guest_xyz": "O 0.54 -1.04 1.59; O 1.87 0.48 -0.44; O -1.87 -0.64 0.48; O -0.55 0.84 -1.84; O 0.14 2.87 0.20; O 2.04 -2.19 -0.97; Y -1.08 -2.85 0.80; O -2.49 1.98 0.31; Y 2.85 -1.25 0.82; Y -2.91 0.35 -1.47; Si -1.41 3.13 -0.10; Y -2.49 0.84 2.25; O -0.50 1.45 3.18; O -0.49 -3.29 -1.25; Y 2.58 -0.43 -2.42; Y 2.27 2.68 -0.60"}, "cell 2": {"from_its_crystal_eV": 4.14, "charge_correction_in_that_eV": 0.58, "film's_bonds_changed": {"broken": {"Y–O": 28, "Si–O": 1}, "made": {"Y–O": 24, "Si–O": 2}}, "neighbours_Å": "O 1.99, O 2.00, O 2.01, O 2.10, O 2.60", "guest's_Bader_charge_e": 1.25, "cell's_moment_μB": 0, "highest_filled_level": {"over_the_film's_valence_edge_eV": -0.82, "share_on_the_guest": 0.12}, "lowest_empty_level": {"over_the_film's_valence_edge_eV": 1.48, "share_on_the_guest": 0.43}, "atoms_within_3.6_Å_of_the_guest_xyz": "O -0.35 1.87 -0.60; O -1.69 0.27 1.04; O 1.49 -0.34 -1.31; O 0.61 -1.44 1.40; O -1.58 -1.47 -1.46; O 0.17 1.77 2.10; Si 0.18 2.72 0.72; Si -1.43 0.83 2.58; O 2.97 0.18 0.78; Si 3.01 0.13 -0.82; Si 0.74 -1.12 3.01; Y -3.28 0.69 -0.67; O 1.78 2.95 0.63; O -2.15 1.25 -2.47; O -0.43 -0.08 3.55; Y 2.75 -2.08 1.03"}}}}, "run_times": ["the guest's starting places, by geometry alone, 2 runs: 11 to 14 s each on 4 vCPUs (AMD EPYC 9755).", "relaxations with a learned potential, and not DFT, 20 runs (111 atoms): 6 to 34 s each on one shared H100.", "relaxations at each charge, in r²SCAN at the searches' cutoff, in our DFT code, 2 runs (111 atoms): 110 to 128 s each on one H100.", "relaxations at each charge, in r²SCAN at the searches' cutoff, in our DFT code, 12 runs (111 atoms): 192 to 1,093 s each on 4 vCPUs (AMD EPYC 9755).", "relaxations of the film with the guest taken out, in r²SCAN at the searches' cutoff, in our DFT code, 6 runs (110 atoms): 160 to 541 s each on 4 vCPUs (AMD EPYC 9755).", "single points in r²SCAN, with the search for lower states, in our DFT code, 6 runs (110 atoms): 73 to 244 s each on 8 vCPUs (AMD EPYC 9755).", "single points in r²SCAN, then r²SCAN+rVV10, then PBEsol, with the search for lower states, in our DFT code, 12 runs (110 to 111 atoms): 135 to 523 s each on 8 vCPUs (AMD EPYC 9755, Intel Xeon).", "single points in HSE06, then DD-PBE0, with the search for lower states, in our DFT code, 2 runs (110 atoms): 15 to 20 s each on one H200.", "single points in HSE06, then DD-PBE0, with the search for lower states, in our DFT code, 10 runs (111 atoms): 17 to 49 s each on one H100.", "the free atom in r²SCAN, in our DFT code (1 atoms): 26 s on 8 vCPUs (AMD EPYC).", "the free atom in r²SCAN+rVV10, in our DFT code (1 atoms): 33 s on 8 vCPUs (AMD EPYC).", "the free atom in PBEsol, in our DFT code (1 atoms): 16 s on 8 vCPUs (AMD EPYC).", "the free atom in HSE06, in our DFT code (1 atoms): 22 s on 8 vCPUs (AMD EPYC).", "the free atom in DD-PBE0, in our DFT code (1 atoms): 28 s on 8 vCPUs (AMD EPYC 9755).", "the guest's own crystal, relaxed in r²SCAN, in our DFT code (1 atoms): 10 s on 8 vCPUs (AMD EPYC).", "the guest's own crystal, relaxed in r²SCAN+rVV10, in our DFT code (1 atoms): 11 s on 8 vCPUs (AMD EPYC).", "the guest's own crystal, relaxed in PBEsol, in our DFT code (1 atoms): 8 s on 8 vCPUs (AMD EPYC)."]}